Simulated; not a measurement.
{"formula": "TbPuPBr2", "space_group": "P3m1", "property": "Bader charges", "method": {"name": "r²SCAN+rVV10, with Bader's analysis of the density", "program": "our DFT code", "known_error": "In our tests on ten compounds of lanthanides with 4f in the core, our DFT code's charge on the lanthanide was 0.03 to 0.08 e higher than VASP's, and no other element's differed by more."}, "notes": ["A Bader charge is not an oxidation state: in a salt it's usually smaller, and in an alloy it also counts how the atoms share the space.", "Our own script averages the atoms' charges, and gives any maximum of the density on a bond between two like atoms of a non-metal or metalloid to those atoms.", "Electrons between the atoms, as in an electride, count as an atom's unless the density has a maximum there.", "The values leave out spin–orbit coupling.", "The remaining notes are on the crystal's structure and ground state.", "Tb is calculated as trivalent, with its 4f electrons held in the core, so their moment and levels are left out. Its PAW file is pslibrary's, regenerated with an added f projector that was set by agreement with VASP.", "A partly filled 5f shell has several states in r²SCAN, and a calculation can end in one that is up to 0.1 eV per atom above the lowest, with another gap and another ranking of the magnetic orders. In our tests, r²SCAN's volumes for metals with moments on plutonium ran from 6% too small to 10% too large.", "The ground state's moments on plutonium are the spins alone, without the orbital moments that spin–orbit coupling brings. The real moments on plutonium, and their order, may be quite different, and in many such metals they vanish.", "DFT can miss strong correlation in the 5f bands of plutonium, so the real states at the Fermi level may be quite different.", "Without a U, r²SCAN+rVV10 can turn an insulating oxide or halide with moments into a metal.", "The ground state's values with spin–orbit coupling are our DFT code's without it, plus the changes that VASP finds in r²SCAN, since our DFT code can't add it with our PAW files that hold 4f electrons in the core.", "r²SCAN+rVV10 can give a metal moments that are too large, or that the real one lacks, and can choose the wrong order."], "caution": "The crystal's structure or ground state is in some doubt; see the notes after the results.", "values": {"mean_charges_e": {"Tb": 1.75, "Pu": 1.52, "P": -1.84, "Br": -0.71}, "mean_basin_volumes_Å3": {"Tb": 17.0, "Pu": 21.6, "P": 27.7, "Br": 35.7}}, "structure": {"cell": {"a": 4.005, "c": 9.944}, "sites": [["Tb", "1a", 0, 0, 0], ["Pu", "1b", "1/3", "2/3", 0.3167], ["P", "1c", "2/3", "1/3", 0.1541], ["Br", "1a", 0, 0, 0.5058], ["Br", "1b", "1/3", "2/3", 0.8197]], "relaxed_in": "r²SCAN+rVV10", "starting_structure": "a calculated one from the Open Quantum Materials Database"}, "ground_state": {"method": "r²SCAN+rVV10", "program": "our DFT code", "energy_above_hull_meV_per_atom": 0, "magnetic_order_without_4f_moments": "ferromagnetic", "kind_of_order_is_decided_in_this_method": false}, "notes_on_the_results": {"notes": ["The remaining notes are on the crystal's structure and ground state.", "The magnetic order is undecided, since the lowest states are too close to rank with confidence.", "Spin–orbit coupling takes the ground state's density of states at the Fermi level from 0.33 to 0.42 per eV per atom."]}, "run_times": {"this_property": ["Our DFT code, r²SCAN+rVV10 single point with Bader charges (5 atoms, 576 k-points, spin-polarised): 1.9 min on 4 vCPUs (Intel Xeon)."]}}